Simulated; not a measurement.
{"formula": "GaMo4Te4Se4", "space_group": "F-43m", "property": "vacancy", "of": {"defect": "Te vacancy", "charge": 0}, "method": {"name": "r²SCAN supercell, relaxed in a fixed cell", "program": "dft", "known_error": "In 25 pure metals the vacancy's energy was 0.3 eV from the measured one on average and up to 1.1 eV off, and five vacancies other than O's in compounds with a gap were 0.2 to 1.1 eV too low; no alloy or metallic compound was checked, and of magnetic compounds only two oxides, whose O vacancies were 0.3 and 0.9 eV too high."}, "notes": ["It is in a ferromagnetic supercell of 65 atoms that repeats every 10.8 Å.", "In the compound the chemical potential of Te is at most its element's, and wherever it is lower, the vacancy costs less by as much.", "Only the neutral defect was calculated, though in a crystal with a gap a charged one may cost less.", "The values leave out spin–orbit coupling.", "The remaining notes are on the crystal's structure and ground state.", "r²SCAN can choose the wrong magnetic order, or give one to a crystal that really has none."], "caution": "The crystal's structure or ground state is in some doubt; see the notes after the results.", "structure": {"cell": {"a": 10.74}, "sites": [["Ga", "4a", 0, 0, 0], ["Mo", "16e", 0.405, 0.405, 0.405], ["Te", "16e", 0.1372, 0.1372, 0.1372], ["Se", "16e", 0.6304, 0.6304, 0.6304]], "relaxed_in": "r²SCAN", "starting_structure": "a calculated one from the Materials Project"}, "values": {"formation_energy_with_its_atom_put_in_its_element_eV": 2.18, "the_same_with_no_atom_moved_eV": 3.15, "element_as": "trigonal Te (space group P3_121)", "change_of_net_moment_muB": 0.0}, "ground_state": {"method": "r²SCAN", "program": "dft", "energy_above_hull_meV_per_atom": 0, "magnetic_order": "ferromagnetic", "kind_of_order_is_decided_in_this_method": false}, "notes_on_the_results": {"notes": ["A magnetic order or a slight distortion makes its Te atoms unlike, and this is the cheapest that was calculated.", "Relaxing moves the nearest atoms: 1 Ga by 0.89 Å inwards; 3 Mo by 0.15 Å outwards.", "The crystal's gap in r²SCAN is 0.34 eV, and the vacancy leaves no level deep in it, and no free electrons or holes. Its filled levels lie in the valence band or near it, so any electrons that it frees lie that low, which doesn't rule out a deep donor.", "The vacancy is set against the supercell relaxed without it, which lies 0.06 eV under the undistorted crystal. A learned potential (PET-OMat) gave DFT its first guesses, and found no other low minimum by pushing the atoms around this vacancy. DFT also started from the undistorted crystal, and that gave the form that counts. Also relaxed: Te from its first guess, 0.10 eV higher (its largest move is Ga's 0.92 Å); another Te, 0.13 eV higher (its largest move is Ga's 0.85 Å).", "The remaining notes are on the crystal's structure and ground state.", "The magnetic order is undecided, since the lowest states are too close to rank with confidence.", "A distortion to a lower symmetry strains the crystal by up to 0.9% and shifts atoms by up to 0.05 Å, which is averaged out in the structure that is given.", "In r²SCAN, a gap as narrow as this crystal's is often half the real one, or less."]}, "run_times": {"this_property": ["The learned potential PET-OMat, relaxations of a supercell with a vacancy (64 atoms, 2 defect positions): 56 s on 16 vCPUs (AMD EPYC).", "r²SCAN relaxation in a fixed cell, 5 runs (12 k-points, spin-polarised): from 4.3 min (65 atoms, 11 steps) to 12 min (64 atoms, 20 steps) on 16 vCPUs (AMD EPYC), summing to 39 min.", "r²SCAN single point, 8 runs (spin-polarised): from 31 s (13 atoms, 180 k-points) to 5.0 min (64 atoms, 36 k-points) on 16 vCPUs (AMD EPYC), summing to 26 min.", "r²SCAN single point (13 atoms, 60 k-points, spin-polarised): 40 s on 4 vCPUs (AMD EPYC).", "Together these used 18 vCPU-hours.", "Its runs, timed or not, include those on the perfect crystal, but not any shared ones behind its element's energy."]}}